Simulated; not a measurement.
{"formula": "LaF3", "space_group": "P6_3/mmc", "property": "band gap", "method": {"name": "HSE06, without phonons or spin–orbit coupling, but for the values that name the coupling", "program": "dft"}, "notes": ["HSE06's band edges were sought on its k-mesh, at points where the ground state's bands lie at or near their edges, and where its own levels pointed to a narrower gap. So a place that symmetry doesn't fix is usually taken from those bands, and is only rough.", "Coordinates of k are in the reciprocal axes of the conventional cell.", "The remaining notes are on the crystal's structure and ground state.", "A real form can lie above another if it is made at high pressure or temperature. DFT can also misrank two forms, as r²SCAN puts rutile above anatase, and hcp Co above bcc."], "caution": "The crystal's structure or ground state is in some doubt; see the notes after the results.", "values": {"band_gap_eV": 9.46, "gap_type": "indirect, but nearly direct", "valence_top_at": "Γ", "conduction_bottom_at": "near k = (0.4, 0.2, 0.33)", "least_direct_gap_eV": 9.48, "least_direct_gap_at": "Γ", "band_gap_with_spin_orbit_eV": 9.37}, "measured": ["Measured on LaF3 (P-3c1): band gap 9.7 eV.", "Measured on LaF3 (P-3c1): band gap 10.0 eV (approximate value).", "Measured on LaF3 (P-3c1): band gap 11.2 eV (at an unstated temperature).", "Measured on LaF3 (P-3c1): optical gap 10.1 eV (295 K, synchrotron VUV absorption edge)."], "structure": {"cell": {"a": 4.159, "c": 7.341}, "sites": [["La", "2c", "1/3", "2/3", 0.25], ["F", "2b", 0, 0, 0.25], ["F", "4f", "1/3", "2/3", 0.58]], "relaxed_in": "r²SCAN", "starting_structure": "a calculated one from the Materials Project"}, "ground_state": {"method": "r²SCAN", "program": "dft", "energy_above_hull_meV_per_atom": 19, "band_gap_eV": 6.76, "magnetic_order": "none"}, "notes_on_the_results": {"notes": ["The gap with spin–orbit coupling is HSE06's, less the 0.09 eV that the coupling takes from the gap in r²SCAN on this structure.", "The remaining notes are on the crystal's structure and ground state.", "The crystal lies 19 meV per atom above another structure of this formula, a measured one (COD 9017319) in space group P-3c1."], "on_the_method": {"known_error": "In our tests on 19 halides to which it gave over 6 eV, HSE06 was 2 eV narrower than the measured gap on average."}}, "run_times": {"this_property": ["HSE06 single point with band energies (8 atoms, 75 k-points, bands at 1 k-point): 8 s on 16 vCPUs (AMD EPYC).", "r²SCAN+SOC single point with band energies (8 atoms, 108 k-points, with a search for the band edges over many further k-points): 5 s on 16 vCPUs (AMD EPYC).", "Together these used 3.5 vCPU-minutes.", "Of these, the runs added for a study of the band edges with spin–orbit coupling (methods run: r²SCAN+SOC) used 80 vCPU-seconds.", "A calculation may also rest on runs that weren't added for it."]}}